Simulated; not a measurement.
{"step": "CHNH* → CNH* + H*", "face": "θ-CuAl₂(101)", "about": "Part of a network of reactions for the thermal atomic layer deposition of CuAl2 on itself. The slab was cut from the crystal at rev-vdW-DF2's lattice (a = 6.044, c = 4.870 Å), and is 6.3 Å thick, with its lowest 42% of atoms held and Al and Cu outermost. In rev-vdW-DF2 its surface energy is 20% above that of the lowest face that was tried, (001), at chemical potentials midway between those of the film's equilibria with its two neighbouring solids. In rev-vdW-DF2's tests of this slab with Cl, CO and an adatom, a finer k-mesh than the energies' moved an energy of adsorption by up to 0.03 eV (2.5%), a wider cell (where the site was the same) by 0.01 eV (1.1%), and more held layers by 0.11 eV (10.4%), where the percentages are of those energies' mean size. By rev-vdW-DF2's static energies this ending would take up more Al even at the film's Al-poor limit, so a lone fragment here binds to a face that would probably be partly covered. The film is taken to be this form of the crystal, though it may grow in another, or be amorphous.", "method": "Plane-wave PAW DFT in our DFT code. rev-vdW-DF2 made the structures and vibrations, from starts that learned potentials proposed, and r²SCAN+rVV10, optB88-vdW and RPBE are single points on those structures. optB88-vdW is close kin to rev-vdW-DF2, so their agreement shows little, and RPBE has no dispersion, so it binds large fragments too weakly. A star marks what is adsorbed. Each fragment is alone in its cell on a clean face, where a film that grows is crowded and rough. Energies are electronic, with no zero-point energy unless they say so. The slab is Al48Cu24, with its lowest 30 atoms held, in a cell of 1.41 nm² by 22.5 Å, with a dipole correction. Its k-mesh is 2×2 shifted for structures and 3×3 shifted for energies, which are extrapolated from a Gaussian smearing of 0.2 eV. Each energy had a search for lower electronic states. rev-vdW-DF2's also tested for a magnet, and the other methods have spin only where it found one. Wavenumbers are with the slab held still, so by the reduced mass the stretch of a bond to one of its atoms is too low, by up to about half where that atom is much the lighter. Reactants and products are each at their lowest found, and apart, from runs that aren't among those timed here. Atoms count as bonded within 1.22 times the sum of their covalent radii plus 0.1 Å, and hollows of different stacking aren't told apart.", "search": "The learned potential PET-MAD began 18 scans and 40 guesses with the bonds half made, and refined the lowest, which it also tried at 24 other places. Another learned potential climbed from 32 copies of the lowest tops. DFT tried 2 of the lowest paths, and a lower one may exist. Moves between sites and conformers are taken to be faster than the step. One calculator jumped between all these structures, which is the likely cause of any warning on its trajectory's energy.", "known_errors": ["Against 15 barriers of small molecules on Ru, Rh, Ir and NiAl, derived from measurements (three are those of functionals that match molecular beams, one of them RPBE), the mean absolute error was 0.41 eV (46% of the mean size) in rev-vdW-DF2, 0.50 (55%) in r²SCAN+rVV10, 0.35 (39%) in optB88-vdW and 0.16 (18%) in RPBE. On average rev-vdW-DF2 put the 7 from the gas 0.56 eV (77%) too low, the 5 splittings on the surface 0.29 eV (31%) too low and the 3 recombinations 0.28 eV (22%) too high. In rev-vdW-DF2, 29 differences between them of over 0.2 eV (0.87 on average) were 58% off, and 86% had the right sign. So rev-vdW-DF2 missed our pass mark (0.2 eV and 25%, with differences under 50% off and 85% right in sign). RPBE met it. Trends between faces are barely tested. No measured case had a halogen, a precursor or a large ligand, or was on Mo or a silicide.", "A random 162 steps were searched again on PET-MAD alone, about three times as hard and from another seed. In rev-vdW-DF2 its top was over 0.1 eV lower (about 14% of a typical barrier) in 24, and that much higher in 11. Only 10 of the lower ones were converged saddles that lead to the products, and those were at most 0.5 eV lower.", "As a test of the program alone, VASP made r²SCAN+rVV10 single points on the same structures for 1099 steps of smaller fragments without spin. Its barriers differed from our DFT code's by a mean 0.004 eV (0.6% of their mean size), and by at most 0.03."], "outcome": "The top is a saddle that was converged on DFT's forces, with a negative curvature along its mode. DFT relaxations from its two sides gave the structures before and after it. Those could stop at 0.05 eV/Å, so either may be a shelf and no true minimum.", "top_above_the_reactants_eV": {"rev-vdW-DF2": 1.65, "r²SCAN+rVV10": 1.64, "optB88-vdW": 1.72, "RPBE": 1.73, "range": "0.09 eV, 5% of their mean size (0.08 eV without RPBE)"}, "reaction_energy_eV": {"rev-vdW-DF2": 0.5, "r²SCAN+rVV10": 0.58, "optB88-vdW": 0.49, "RPBE": 0.7, "range": "0.21 eV, 37% of their mean size (0.09 eV without RPBE)", "signs": "agree"}, "rates": {"about": "By transition-state theory, at kT/h over the highest in free energy of the top and the two sides, with no tunnelling, diffusion or count of equivalent paths. Where two fragments meet, a constant is per site, and is to be multiplied by both coverages. The adsorbate's atoms vibrate harmonically on a rigid slab, with imaginary modes and those under 50 cm⁻¹ raised to that, which understates the entropy of what is loosely bound.", "°C": [200, 300, 400], "forward": {"rev-vdW-DF2_zero_point_change_to_the_top_eV": -0.18, "rev-vdW-DF2_prefactor_over_the_top_at_300_°C_per_s": "8.5e+12", "log10_rate_constant_per_s": {"rev-vdW-DF2": [-2.8, 0.0, 2.0], "r²SCAN+rVV10": [-2.7, 0.1, 2.1], "optB88-vdW": [-3.5, -0.6, 1.5], "RPBE": [-3.6, -0.7, 1.4], "range": [0.9, 0.8, 0.7], "range_without_RPBE": [0.8, 0.7, 0.6]}}, "backward": {"rev-vdW-DF2_zero_point_change_to_the_top_eV": -0.04, "rev-vdW-DF2_prefactor_over_the_top_at_300_°C_per_s": "1.5e+13", "log10_rate_constant_per_s": {"rev-vdW-DF2": [1.2, 3.4, 4.9], "r²SCAN+rVV10": [2.2, 4.2, 5.6], "optB88-vdW": [0.5, 2.7, 4.3], "RPBE": [2.5, 4.4, 5.8], "range": [2.0, 1.7, 1.5], "range_without_RPBE": [1.7, 1.5, 1.3]}}}, "in_rev-vdW-DF2": {"apart": {"CHNH*": "C to 1 Al and 1 Cu; N to 1 Al and 1 Cu", "CNH*": "C to 3 Al; N to 1 Al and 1 Cu", "H*": "H to 1 Al and 1 Cu"}, "along_the_path": {"before": {"eV_against_the_top_on_the_structures_mesh": -1.33, "parting_C1–H2_Å": 1.1, "bonded": "C to 1 Al and 1 Cu; N to 1 Al"}, "top": {"eV_against_the_top_on_the_structures_mesh": 0.0, "parting_C1–H2_Å": 1.59, "bonded": "C to 2 Al and 1 Cu; H to 1 Cu; N to 1 Al"}, "after": {"eV_against_the_top_on_the_structures_mesh": -0.63, "parting_C1–H2_Å": 2.75, "bonded": "C to 2 Al and 1 Cu; H to 1 Al and 1 Cu; N to 1 Al"}}, "at_the_top": {"bonds_to_the_slab_Å": {"C1–Cu(s)": [1.98], "C1–Al(s)": [2.0, 2.34], "H2–Cu(s)": [1.64], "N3–Al(s)": [1.91]}, "own_bonds_Å": {"C1–N3": 1.34, "N3–H4": 1.03}, "bader_charge_e": -1.52, "bader_charges_e": {"C1": -0.32, "H2": -0.19, "N3": -1.39, "H4": 0.37}, "work_function_eV": {"clean": 4.6, "with_it": 4.49}, "d_band_centre_of_the_bonded_atoms_when_clean_eV": -3.3, "largest_move_of_a_slab_atom_Å": 0.25, "wavenumbers_cm-1": "1025i 182 283 381 446 475 625 638 1168 1288 1367 3307", "structure_Å": "C1 0.00 0.00 0.69; H2 -1.48 0.45 1.03; N3 0.53 -0.99 1.41; H4 1.44 -0.82 1.86; Al(s) 0.61 1.43 -0.57; Cu(s) -1.63 -0.39 -0.37; Al(s) 0.06 -2.25 0.06"}}, "run_times": ["a search for a fragment's poses with the learned potential PET-MAD (76 atoms): 179 s on 16 vCPUs (Intel Xeon).", "a search for a step's saddles with the learned potential PET-MAD (76 atoms): 456 s on 16 vCPUs (AMD EPYC).", "rev-vdW-DF2 search for a saddle and its ends in our DFT code, with the learned potential PET-MAD choosing the steps (76 atoms): 500 s on 16 vCPUs (AMD EPYC).", "rev-vdW-DF2 relaxation of a slab in our DFT code (72 atoms): 53 s on 16 vCPUs (Intel Xeon).", "rev-vdW-DF2 single point on a slab in our DFT code, with a search for lower electronic states, 3 runs (72 to 76 atoms): 18 to 276 s each on 16 vCPUs (AMD EPYC, Intel Xeon).", "r²SCAN+rVV10 single point on a slab in our DFT code, with a search for lower electronic states, 2 runs (72 to 76 atoms): 101 to 152 s each on 16 vCPUs (AMD EPYC, Intel Xeon).", "optB88-vdW single point on a slab in our DFT code, with a search for lower electronic states, 2 runs (72 to 76 atoms): 28 to 31 s each on 16 vCPUs (AMD EPYC).", "RPBE single point on a slab in our DFT code, with a search for lower electronic states, 2 runs (72 to 76 atoms): 21 to 42 s each on 16 vCPUs (AMD EPYC, Intel Xeon).", "searches for saddles and their ends with a learned potential, and not DFT (76 atoms): 13 s on one shared H100.", "rev-vdW-DF2 force constants of an adsorbate by finite differences in our DFT code (76 atoms): 349 s on 16 vCPUs (Intel Xeon)."]}